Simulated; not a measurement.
{"formula": "SnVF2", "space_group": "C2/m", "property": "plasma frequency and Fermi velocity", "method": {"name": "r²SCAN+U+rVV10 (U = 1 eV on V)", "program": "The DFT code and BoltzTraP2 26.3.1", "known_error": "In our tests on 28 metals, its plasma frequencies missed the measured ones by 13% in the median and were mostly too high, most of all in the magnets Fe and FeSn, at 1.7 and 2.6 times the measured."}, "notes": ["The sums over the Fermi surface are at 300 K, without spin–orbit coupling. The plasma frequency is Drude's, unscreened. All electrons are taken to have one mean free path λ, which isn't calculated. Correlations that make electrons heavier are left out.", "These figures depend on the U, and this method can leave a real Mott insulator metallic.", "These are the figures of the magnetic order that is given, and can change much with that order.", "The remaining notes are on the crystal's structure and ground state.", "A non-collinear magnetic order, of which none was calculated, may be lower.", "r²SCAN+U+rVV10 can choose the wrong magnetic order, or give one to a crystal that really has none.", "With a U, an order of the d orbitals can distort a crystal far more than it really does."], "caution": "Some of these results are doubtful; see the notes after them.", "structure": {"cell": {"a": 5.451, "b": 3.22, "c": 8.767, "beta": 102.74}, "sites": [["Sn", "2a", 0, 0, 0], ["V", "2d", 0, 0.5, 0.5], ["F", "4i", 0.2036, 0, 0.6148]], "relaxed_in": "r²SCAN+U+rVV10 (U = 1 eV on V)", "starting_structure": "a calculated one from the Alexandria database"}, "values": {"plasma_frequency_eV": 5.43, "rms_fermi_velocity_1e5_m_per_s": 11.1, "resistivity_times_mean_free_path_1e-16_ohm_m2": 20.6, "lowest_plasma_frequency_eV": 0.37, "highest_plasma_frequency_eV": 7.18, "resistivity_times_mean_free_path_along_best_axis_1e-16_ohm_m2": 12.1, "resistivity_times_mean_free_path_along_worst_axis_1e-16_ohm_m2": null}, "ground_state": {"method": "r²SCAN+U+rVV10", "program": "dft", "energy_above_hull_meV_per_atom": 268, "magnetic_order": "antiferromagnetic"}, "notes_on_the_results": {"notes": ["The plasma frequency is 7.18 eV along a, 6.05 along b and 0.37 normal to the ab plane, with a root mean square of 5.43. On their own k-mesh, these sums have 0.17 states per eV and atom at the Fermi level.", "The resistivity times λ is 12.1 × 10⁻¹⁶ Ω m² along a, 15.9 along b and 2700 normal to the ab plane, with a harmonic mean of 20.6. A product of over 999 isn't given as a value, since it is only rough, and the k-mesh's noise can make it far too low.", "These figures aren't quite converged: between the two densest k-meshes that were used, the lowest, the middle and the highest plasma frequency differ by 0.04, 0.28 and 0.13 eV, and their root mean square by 3%.", "A check of the slopes at some points suggests that the interpolation makes the plasma frequency about 5% too low.", "The remaining notes are on the crystal's structure and ground state.", "The crystal's relaxation began in space group R-3m with 4 atoms in the primitive cell, and didn't keep that symmetry.", "The crystal comes out as a metal with its U, which suits insulators: a U favours moments, and an order of charges or orbitals that would open a gap can be missed."]}, "run_times": {"this_property": ["r²SCAN+U+rVV10 single point with band energies, 14 runs (8 atoms, 1,728 k-points, spin-polarised): from 37 s (bands at 138 k-points) to 2.0 min (bands at 1,625 k-points) on 16 vCPUs (AMD EPYC), summing to 14 min.", "BoltzTraP2, band interpolation and Boltzmann transport, 4 runs (8 atoms, 8 bands): from 12 s (138 irreducible k-points) to 45 s (2,960 irreducible k-points) on 4 vCPUs (Intel Xeon), summing to 85 s.", "BoltzTraP2, band interpolation and Boltzmann transport (8 atoms, 8 bands, 8,121 irreducible k-points): 3.5 min on 32 vCPUs (AMD EPYC).", "Together these used 5.8 vCPU-hours."]}}